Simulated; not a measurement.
{"formula": "Zn4B6O13", "space_group": "I-43m", "property": "point defect", "of": {"defect": "interstitial H"}, "method": {"name": "DD-RSH-CAM supercell at one k-point, with the atoms held where r²SCAN left them after a search in PBEsol, and corrected for its size", "program": "VASP 6.6.1, with our DFT code for the band gap and the permittivities, and pydefect 0.10.1 for the correction", "known_error": "Hydrogen's levels were 0.13 eV from measured ones on average in eight semiconductors, though in wide gaps it came out deep where a shallow state is also seen."}, "notes": ["Charges from +1 to −1 were calculated, in a supercell of 92 atoms whose images lie 10.6 Å apart. There, at one mean-value k-point, away from Γ, VASP relaxed twelve defect structures with PBEsol, and then, with r²SCAN, the best at each charge that the defect held. A relaxation stops, often at its first step in the second functional, once it is predicted to gain under 4 meV more in the first or 8 meV in the second, and that gain is counted. One that runs out of steps may have up to 50 meV left. The size correction (after Kumagai and Oba) uses a static permittivity of 7.3.", "VASP then ran DD-RSH-CAM on four of the defect's structures and on the perfect cell, with the atoms held. Those are the states that were stable in r²SCAN or might become so, and the hybrid hasn't tested any other charge. The valence-band top is the perfect cell's highest level, moved by r²SCAN's step from its k-point to the true top, and the gap of 7.6 eV is DD-RSH-CAM's by our DFT code. DD-RSH-CAM's share of exact exchange falls from 100% at short range to 32% at long range, which is the inverse of the crystal's electronic permittivity, and is half way between at 0.3 Å.", "Only its likeliest places were calculated, so a lower one may have been missed. Only the nearest neighbours are listed, so longer bonds may be left out.", "In our tests on nine oxides of Zn, Cd or main-group metals, DD-RSH-CAM's gap was always wider than the measured one, by 0.7 eV on average. So this gap may be too wide, and levels may lie nearer one edge or both than is given.", "The remaining notes are on the crystal's structure and ground state.", "The gap in r²SCAN is typically 20 to 30% too narrow, by our tests."], "values": {"host_band_gap_eV": 7.58, "stable_charges": [1, -1], "transition_levels": [{"charges": "+1/-1", "above_valence_band_eV": 5.68, "below_conduction_band_eV": 1.9}]}, "structure": {"cell": {"a": 7.462}, "sites": [["Zn", "8c", 0.1527, 0.1527, 0.1527], ["B", "12d", 0.25, 0.5, 0], ["O", "2a", 0, 0, 0], ["O", "24g", 0.14, 0.14, 0.4151]], "relaxed_in": "r²SCAN", "starting_structure": "a measured one from the Crystallography Open Database"}, "ground_state": {"method": "r²SCAN", "program": "our DFT code", "energy_above_hull_meV_per_atom": 0, "magnetic_order": "none"}, "notes_on_the_results": {"notes": ["As the Fermi level rises through the gap, the defect's charge goes from +1 to −1. (+1/−1) lies 5.68 eV above the valence-band top and 1.90 eV below the conduction-band bottom. It takes more than one electron at once (negative U), and there the charge 0 lies 0.93 eV higher.", "Counting from the valence-band top, the study from r²SCAN's energies, in HSE06's gap of 5.5 eV, has (+1/−1) at 4.07 eV. That puts (+1/−1) 1.40 eV below HSE06's conduction-band bottom.", "At a charge of +1, it has 1 O at 1.08 Å. At a charge of −1, it has 2 Zn at 1.78 Å and 1 O at 2.16 Å."]}, "run_times": {"this_property": ["Our DFT code, r²SCAN DFPT permittivity and Born charges with their ground state (23 atoms, 4×4×4 k-mesh, further k-points of its own for the field's response): 8 s on 16 vCPUs (AMD EPYC).", "Our DFT code, RPA@r²SCAN dielectric matrix at one q-point with its ground state (23 atoms, 2×2×2 k-mesh, 867 empty bands, 150 eV screening cutoff): 25 s on 16 vCPUs (Intel Xeon).", "Our DFT code, DD-RSH-CAM single point (23 atoms, 3×3×3 k-mesh): 27 s on 16 vCPUs (Intel Xeon).", "Our DFT code, DD-RSH-CAM's screened stand-in single point with band energies (23 atoms, 3×3×3 k-mesh, bands at 1 k-point): 31 s on 16 vCPUs (Intel Xeon).", "Our DFT code, r²SCAN single point (23 atoms, 4×4×4 k-mesh): 10 s on 4 vCPUs (AMD EPYC).", "Our DFT code, HSE06 single point with band energies (23 atoms, 3×3×3 k-mesh, bands at 1 k-point): 18 s on 16 vCPUs (AMD EPYC).", "Our DFT code, r²SCAN single point with band energies (23 atoms, 5×5×5 k-mesh, bands at 4 k-points): 12 s on 4 vCPUs (AMD EPYC).", "Our DFT code, r²SCAN DFPT Γ-point phonons, permittivity and Born charges with their ground state (23 atoms, 4×4×4 k-mesh, further k-points of its own for the field's response): 81 s on 4 vCPUs (AMD EPYC 9R45).", "pydefect, finite-size charge corrections, 21 runs: 1 to 4 s each on 4 vCPUs (AMD EPYC), summing to 47 s.", "Its runs, timed or not, include those on the perfect crystal, and the semilocal search for the defect's structures."]}}